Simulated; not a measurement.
{"material": "amorphous Al₅₆Hf₄₄ oxynitride with 26% N", "family": "amorphous high-κ oxides", "design": {"base": "Hf", "second": "Al", "second_percent": 56, "third": null, "third_percent": 0, "fourth": null, "fourth_percent": 0, "nitrogen": 26}, "nominal_atomic_percent": {"Al": 22.2, "Hf": 17.45, "N": 15.69, "O": 44.66}, "method": "One cell of this glass, which learned potentials quenched from the melt and DFT then relaxed. One cell's values scatter about the glass's. Springs kept the hot anions from pairing. So fast a quench leaves more disorder than a real glass has, and the composition may really crystallise or unmix. VASP then calculated the cells in r²SCAN+rVV10 at one k-point, without spin. A cell counts as relaxed if no force is over 0.15 eV/Å. A learned potential proposes how the ions follow a strain or a field, and directions in which it slides are pinned. That can leave one cell's modulus a fifth too high. The moduli are Voigt's averages, an upper bound. Neighbours are counted within 1.32 times the cation's usual distance to its three nearest anions, and their means are over the cations. The mean bond length averages each kind of bond's median. The formation energy is from the elements' crystals and molecules, whose runs had their own cutoff and k-meshes, with no correction. The electrons' responses are plain r²SCAN's. The spectrum is of independent electrons on a finer mesh, with the empty bands raised by HSE06's shift. Tauc's line is fitted where α is 30,000 to 200,000 per cm, and no gap is given where it ends well below the cells' lowest transitions. The index is at 633 nm, from ε∞ in a finite field, with that spectrum's dispersion.", "check_against_measurements": {"summary": "Against measurements on dense films and bulk glasses of oxides and oxynitrides, this method's mean error, and its root-mean-square error in a change, were: density 1% low and 5% (45 cases); Young's modulus 18% low and 21% (29 cases); index 1% high and 3% (34 cases); dielectric constant κ 3% low and 37% (76 cases); Tauc gap 13% low and 23% (31 cases, and 1 with no value). Over amorphous materials of all sorts, they were 1% high and 2% for 50 bond lengths, and 1% high and 13% for 53 coordination numbers. No formation energy or thermal conductivity was compared.", "properties": {"density": {"bar": "met", "least_change_taken_as_resolved": "12%"}, "Young's modulus": {"bar": "missed, with an error in a change of 21% (23% among films), against a bar of 11% and 64% for predicting no change", "least_change_taken_as_resolved": "26%"}, "refractive index": {"bar": "missed, with an error in a change of 4.1% among films, against a bar of 3.5% and 19% for predicting no change", "least_change_taken_as_resolved": "7%"}, "dielectric constant κ": {"bar": "missed, with an error in a change of 37% (45% among films), against a bar of 15% and 90% for predicting no change", "least_change_taken_as_resolved": "57%"}, "Tauc gap": {"bar": "missed, with an error in a change of 23%, against a bar of 9% and 39% for predicting no change", "least_change_taken_as_resolved": "26%"}, "mean bond length": {"bar": "missed, with an error in a change of 2.7% among films, against a bar of 2% and 22% for predicting no change", "least_change_taken_as_resolved": "4%"}, "mean coordination number": {"bar": "missed, with an error in a change of 13% (15% among films), against a bar of 10% and 69% for predicting no change", "least_change_taken_as_resolved": "17%"}}}, "atoms_in_the_cell": {"Al": 22, "Hf": 18, "N": 16, "O": 45}, "density_g_per_cm3": 6.787, "youngs_modulus_gpa": 160.841, "mean_coordination": 5.175, "mean_bond_length_angstrom": 1.999, "formation_energy_ev_per_atom": -2.902, "bulk_modulus_gpa": 150.533, "shear_modulus_gpa": 60.836, "failures": [], "structure_from_the_learned_potential": {"cubic_cell_side_angstrom": 10.525, "positions_angstrom": {"Al": [[7.745, 2.126, 9.815], [1.351, 6.491, 5.51], [5.327, 9.204, 10.275], [0.566, 7.992, 8.424], [6.391, 0.264, 7.588], [3.936, 5.553, 2.121], [4.54, 2.568, 6.981], [3.599, 0.825, 1.168], [8.937, 6.777, 4.935], [2.334, 7.387, 10.449], [5.41, 6.863, 6.408], [2.834, 8.653, 6.419], [0.787, 9.665, 0.829], [1.988, 3.374, 1.841], [3.659, 0.344, 8.575], [10.148, 9.147, 6.112], [6.94, 9.121, 5.178], [10.463, 3.108, 7.469], [9.428, 0.383, 8.63], [2.422, 5.285, 8.113], [1.418, 0.784, 6.644], [1.335, 0.86, 3.784]], "Hf": [[9.815, 2.056, 1.337], [4.283, 0.857, 4.575], [6.383, 6.964, 2.959], [9.36, 3.952, 4.311], [7.1, 4.134, 1.21], [0.878, 6.47, 2.559], [7.262, 4.682, 7.487], [4.761, 3.328, 9.814], [10.294, 4.994, 9.765], [9.168, 9.463, 2.979], [5.626, 6.332, 9.991], [6.187, 3.866, 4.489], [6.509, 0.873, 2.219], [2.074, 3.559, 4.886], [3.228, 8.679, 3.098], [8.686, 7.39, 0.802], [1.782, 2.123, 9.706], [7.925, 7.945, 8.036]], "N": [[0.02, 5.679, 4.471], [6.807, 9.2, 6.953], [2.385, 1.598, 5.285], [3.088, 0.342, 2.865], [6.278, 2.23, 0.469], [3.251, 2.599, 0.734], [3.469, 2.184, 8.409], [8.799, 8.681, 4.911], [8.768, 3.471, 0.235], [1.06, 7.972, 6.533], [7.057, 6.191, 1.115], [0.352, 1.412, 8.044], [9.633, 9.195, 7.944], [1.348, 6.397, 9.09], [0.677, 2.653, 3.128], [4.512, 7.352, 2.369]], "O": [[5.148, 10.271, 1.166], [9.178, 4.107, 8.129], [0.39, 0.045, 5.382], [5.287, 10.354, 8.929], [3.598, 9.399, 4.997], [5.509, 2.128, 3.399], [4.127, 7.844, 10.113], [5.461, 5.01, 3.097], [1.233, 3.87, 8.492], [5.93, 3.12, 7.857], [9.601, 9.181, 0.843], [8.465, 6.477, 6.664], [7.903, 3.573, 5.691], [2.399, 5.949, 1.165], [6.824, 8.247, 9.937], [0.481, 10.218, 2.74], [7.904, 3.347, 2.951], [5.85, 5.175, 6.007], [6.052, 7.607, 4.911], [8.492, 0.83, 2.459], [3.992, 5.043, 8.871], [8.948, 0.912, 10.283], [0.779, 0.93, 0.524], [0.164, 3.246, 5.754], [2.131, 7.243, 4.062], [3.826, 7.329, 6.879], [2.966, 0.2, 10.163], [6.278, 6.539, 8.011], [7.412, 8.619, 2.271], [2.213, 5.119, 6.292], [7.9, 5.674, 4.017], [0.806, 3.513, 0.483], [5.16, 0.965, 6.501], [10.129, 5.85, 1.071], [4.312, 3.214, 5.342], [2.722, 4.456, 3.098], [9.096, 6.727, 9.422], [6.193, 10.32, 4.073], [7.786, 1.196, 8.195], [2.599, 10.132, 7.386], [1.802, 8.301, 1.603], [4.856, 4.837, 0.73], [1.28, 8.815, 9.819], [6.669, 4.576, 9.555], [9.745, 7.531, 2.733]]}}, "structure_relaxed_by_dft": {"cubic_cell_side_angstrom": 10.514, "positions_angstrom": {"Al": [[7.74, 2.117, 9.806], [1.371, 6.487, 5.502], [5.301, 9.189, 10.246], [0.595, 8.004, 8.406], [6.385, 0.283, 7.584], [3.933, 5.542, 2.119], [4.536, 2.579, 6.966], [3.599, 0.838, 1.16], [8.934, 6.752, 4.933], [2.323, 7.376, 10.435], [5.382, 6.818, 6.397], [2.832, 8.657, 6.4], [0.786, 9.658, 0.835], [1.981, 3.374, 1.834], [3.657, 0.361, 8.552], [10.133, 9.135, 6.107], [6.932, 9.109, 5.184], [10.444, 3.098, 7.47], [9.422, 0.372, 8.632], [2.418, 5.278, 8.115], [1.413, 0.786, 6.632], [1.336, 0.862, 3.79]], "Hf": [[9.799, 2.061, 1.346], [4.291, 0.879, 4.566], [6.375, 6.974, 2.966], [9.361, 3.939, 4.316], [7.083, 4.137, 1.205], [0.887, 6.464, 2.551], [7.252, 4.674, 7.483], [4.754, 3.315, 9.809], [10.264, 4.981, 9.752], [9.169, 9.454, 2.984], [5.611, 6.325, 9.974], [6.2, 3.854, 4.466], [6.51, 0.826, 2.205], [2.07, 3.564, 4.88], [3.223, 8.686, 3.091], [8.686, 7.375, 0.808], [1.77, 2.12, 9.696], [7.909, 7.93, 8.035]], "N": [[0.032, 5.673, 4.477], [6.826, 9.212, 6.954], [2.379, 1.605, 5.284], [3.082, 0.367, 2.861], [6.273, 2.204, 0.461], [3.251, 2.61, 0.732], [3.456, 2.195, 8.387], [8.788, 8.652, 4.909], [8.761, 3.466, 0.226], [1.06, 7.969, 6.516], [7.048, 6.194, 1.123], [0.353, 1.405, 8.042], [9.636, 9.172, 7.946], [1.335, 6.399, 9.071], [0.673, 2.661, 3.129], [4.5, 7.34, 2.373]], "O": [[5.121, 10.234, 1.164], [9.153, 4.088, 8.12], [0.377, 0.046, 5.375], [5.28, 10.352, 8.917], [3.591, 9.41, 4.985], [5.532, 2.118, 3.372], [4.105, 7.836, 10.089], [5.461, 5.014, 3.09], [1.218, 3.872, 8.488], [5.925, 3.113, 7.851], [9.595, 9.17, 0.855], [8.447, 6.455, 6.658], [7.892, 3.55, 5.683], [2.402, 5.941, 1.151], [6.801, 8.24, 9.912], [0.498, 10.196, 2.744], [7.929, 3.349, 2.935], [5.838, 5.149, 5.99], [6.051, 7.59, 4.93], [8.489, 0.83, 2.466], [3.99, 5.048, 8.871], [8.949, 0.911, 10.282], [0.788, 0.928, 0.544], [0.168, 3.246, 5.761], [2.14, 7.238, 4.055], [3.806, 7.317, 6.854], [2.965, 0.225, 10.142], [6.257, 6.531, 7.987], [7.397, 8.644, 2.264], [2.219, 5.104, 6.292], [7.883, 5.656, 4.017], [0.798, 3.511, 0.482], [5.138, 0.963, 6.499], [10.129, 5.847, 1.067], [4.317, 3.19, 5.308], [2.709, 4.468, 3.09], [9.049, 6.69, 9.416], [6.174, 10.301, 4.075], [7.788, 1.197, 8.191], [2.594, 10.127, 7.377], [1.796, 8.284, 1.607], [4.864, 4.824, 0.734], [1.288, 8.815, 9.818], [6.665, 4.588, 9.547], [9.731, 7.514, 2.734]]}}, "run_times": ["melt and quench on the learned potential PET-MAD-S 1.6 (with VASP's single points, to correct its pressure), 6 runs (101 to 103 atoms): 3,340 to 12,921 s each on 4 vCPUs (AMD EPYC).", "r²SCAN+rVV10 relaxation in VASP, 6 runs (101 to 103 atoms): 213 to 438 s each on 16 vCPUs (AMD EPYC, Intel Xeon).", "r²SCAN response to a field in VASP, 4 runs (101 to 103 atoms): 816 to 1,374 s each on 16 vCPUs (AMD EPYC, Intel Xeon).", "r²SCAN+rVV10 force constants in VASP, 4 runs (101 to 103 atoms): 492 to 740 s each on 16 vCPUs (AMD EPYC, Intel Xeon).", "r²SCAN+rVV10 elastic constants in VASP, 6 runs (101 to 103 atoms): 664 to 1,297 s each on 16 vCPUs (AMD EPYC, Intel Xeon).", "HSE06 levels in VASP, 4 runs (101 to 103 atoms): 119 to 224 s each on 16 vCPUs (AMD EPYC, Intel Xeon).", "r²SCAN optical spectrum in VASP, 4 runs (101 to 103 atoms): 470 to 726 s each on 16 vCPUs (AMD EPYC, Intel Xeon)."]}